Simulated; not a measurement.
{"formula": "AuF", "space_group": "P2_1/m", "property": "Seebeck coefficient against doping and temperature", "of": {"carriers": "electrons"}, "method": {"name": "Boltzmann equation at a constant relaxation time, on HSE06's bands with spin–orbit coupling, as our own script fitted them to its levels and r²SCAN's", "program": "The DFT code and BoltzTraP2 26.3.1", "known_error": "In our tests on five undoped semimetals at 300 K, it had the wrong sign in two, and missed the measured coefficients by 8 to 79 μV/K, while it gave another, Fe₂VAl, a false gap of about 1 eV. In later tests with the DFT code on ScAs and WSi₂, whose bands overlap by over 1 eV, it had the right signs, and missed their small coefficients by up to 7 μV/K. Our only test on a doped crystal whose bands overlap by over 0.1 eV in r²SCAN was Cu₃SbSe₄, which is really a semiconductor, and there it missed measured coefficients by up to 370 μV/K."}, "notes": ["BoltzTraP2 interpolated the bands from 717 k-points that symmetry leaves distinct, and misses further points near the edges by about 1 meV.", "The undoped values hang on the gap, and the coefficient above all on the assumption that electrons and holes have the same relaxation time.", "Each mass is that of one parabolic band with as many electrons and the same conductivity or Seebeck coefficient. Those are of the electrons alone, and count the undoped crystal's own among them.", "The values without an axis are for grains of all orientations side by side. In so low a symmetry the axes are the conductivity's principal ones, which are found anew at each doping and temperature.", "While one sign of carrier conducts, the coefficient depends on how the relaxation time changes with energy, and not on its length. The second set of values has scattering in proportion to the density of states, which in doped crystals missed measurements by more, nearly always falling short, and sometimes had the wrong sign.", "Doping only moves the Fermi level in the static crystal's bands, which is crude at 10²¹ per cm³. Phonon drag and polarons are left out, and whether the crystal can be so doped or so heated isn't calculated."], "caution": "Some of these results are doubtful; see the notes after them.", "structure": {"cell": {"a": 3.151, "b": 3.327, "c": 5.586, "beta": 93.24}, "sites": [["Au", "2e", 0.1073, 0.25, 0.3462], ["F", "2e", 0.7275, 0.25, 0.8706]], "relaxed_in": "r²SCAN+rVV10", "starting_structure": "a calculated one from the Open Quantum Materials Database"}, "values": {"net_doping_per_cm3": [1e+18, 1e+19, 1e+20, 1e+21], "seebeck_coefficient_microvolt_per_K": {"300 K": [-266, -395, -210, -70], "600 K": [130, 13, -277, -138], "900 K": [107, 89, -123, -184]}, "seebeck_coefficient_with_scattering_by_density_of_states_microvolt_per_K": {"300 K": [293, -303, -163, -24], "600 K": [242, 250, -58, -63], "900 K": [187, 192, 195, -72]}, "seebeck_coefficient_by_axis_microvolt_per_K": {"best conducting": {"300 K": [-383, -398, -210, -70], "600 K": [281, -114, -290, -139], "900 K": [218, 220, -214, -188]}, "second": {"300 K": [-146, -396, -208, -67], "600 K": [23, 253, -285, -130], "900 K": [15, -11, 65, -171]}, "third": {"300 K": [-1, -345, -229, -92], "600 K": [-382, -357, -100, -181], "900 K": [-348, -349, -184, -204]}}, "conductivity_over_relaxation_time_1e18_per_ohm_m_s": {"300 K": [0.053, 0.35, 3.4, 29], "600 K": [1.3, 1.1, 3.1, 25], "900 K": [4.8, 4.5, 4.2, 22]}, "conductivity_over_relaxation_time_by_axis_1e18_per_ohm_m_s": {"best conducting": {"300 K": [0.092, 0.68, 6.7, 57], "600 K": [2.0, 1.6, 6.0, 50], "900 K": [7.8, 7.1, 7.0, 43]}, "second": {"300 K": [0.047, 0.32, 3.1, 26], "600 K": [1.7, 1.4, 2.7, 22], "900 K": [5.8, 5.6, 3.9, 18]}, "third": {"300 K": [0.02, 0.036, 0.34, 3.8], "600 K": [0.25, 0.35, 0.52, 3.8], "900 K": [0.75, 0.83, 1.7, 4.1]}}, "undoped_seebeck_coefficient_microvolt_per_K": {"300 K": 229, "600 K": 141, "900 K": 109}, "undoped_seebeck_coefficient_with_scattering_by_density_of_states_microvolt_per_K": {"300 K": 404, "600 K": 240, "900 K": 186}, "undoped_seebeck_coefficient_by_axis_microvolt_per_K": {"best conducting": {"300 K": 442, "600 K": 281, "900 K": 218}, "second": {"300 K": 90, "600 K": 39, "900 K": 18}, "third": {"300 K": -465, "600 K": -380, "900 K": -348}}, "undoped_conductivity_over_relaxation_time_1e18_per_ohm_m_s": {"300 K": 0.056, "600 K": 1.3, "900 K": 4.8}, "undoped_conductivity_over_relaxation_time_by_axis_1e18_per_ohm_m_s": {"best conducting": {"300 K": 0.084, "600 K": 2.1, "900 K": 7.9}, "second": {"300 K": 0.074, "600 K": 1.7, "900 K": 5.8}, "third": {"300 K": 0.011, "600 K": 0.24, "900 K": 0.74}}, "undoped_carriers_of_each_sign_per_cm3": {"300 K": 3.6e+17, "600 K": 9.4e+18, "900 K": 3.7e+19}, "fermi_level_above_the_conduction_band_bottom_eV": {"300 K": [-0.11, -0.06, 0.01, 0.14], "600 K": [-0.17, -0.15, -0.05, 0.11], "900 K": [-0.21, -0.2, -0.13, 0.07]}, "conductivity_mass_in_electron_masses": {"300 K": [0.82, 0.82, 0.83, 0.97], "600 K": [0.95, 0.95, 0.96, 1.1], "900 K": [1.2, 1.2, 1.2, 1.3]}, "seebeck_mass_in_electron_masses": {"300 K": [2.3, 2.3, 2.3, 2.4], "600 K": [2.4, 2.4, 2.5, 2.7], "900 K": [2.7, 2.7, 2.7, 2.9]}, "highest_power_factor_over_relaxation_time_1e10_W_per_m_K2_s": {"300 K": 17, "600 K": 48, "900 K": 74}, "doping_at_that_power_factor_per_cm3": {"300 K": 3e+20, "600 K": 1e+21, "900 K": 1e+21}, "seebeck_coefficient_at_that_power_factor_microvolt_per_K": {"300 K": -140, "600 K": -138, "900 K": -184}, "gap_of_these_bands_eV": 0.23}, "ground_state": {"method": "r²SCAN+rVV10", "program": "dft", "energy_above_hull_meV_per_atom": 36, "magnetic_order": "none"}, "notes_on_the_results": {"notes": ["The bands are r²SCAN's, corrected by a fit to HSE06's own levels at 90 k-points. Near the edges the fit misses a point that is left out of it by about 2 meV, on average.", "The bands have a gap of 0.23 eV, against an overlap of 0.12 eV in r²SCAN with spin–orbit coupling.", "Within 0.3 eV of their bottom, the conduction bands have minima at a point near k = (0, 0.2, 0) (2 valleys) and at the zone-boundary point k = (0.5, 0, 0) (one valley, 0.20 eV higher). Here k is in the reciprocal axes of the conventional cell. Valleys with a barrier of under 15 meV between them count as one.", "If the real crystal has a gap, even HSE06 may leave it too narrow or closed, since the structure was relaxed without one, which can move the bonds that set it.", "The undoped crystal's own electrons and holes change the coefficient by 10 μV/K or more up to 10¹⁸ per cm³ at 300 K, up to 10²⁰ at 600 K and up to 10²⁰ at 900 K, and the second set's often at heavier doping and lower temperature too. Those values, of which some even have their sign reversed, hang on the gap, and on giving electrons and holes the same relaxation time.", "The highest power factor is sought among the dopings of 10¹⁷ to 10²¹ per cm³ that give the coefficient the carriers' own sign, and leave the Fermi level within 0.5 eV of the gap. At 600 and 900 K it is still rising at one of those limits.", "The remaining notes are on the crystal's structure and ground state.", "The ground state's bands, in r²SCAN+rVV10, touch or overlap only slightly, and that functional can close a real gap."]}, "run_times": {"this_property": ["r²SCAN single point, 2 runs (4 atoms): 6 s (150 k-points) and 9 s (630 k-points) on 4 vCPUs (Intel Xeon).", "r²SCAN single point with band energies, 2 runs (4 atoms, 392 k-points): 9 s (bands at 30 k-points) and 11 s (bands at 548 k-points) on 4 vCPUs (Intel Xeon).", "r²SCAN single point with band energies, 2 runs (4 atoms, 392 k-points, bands at 1,681 k-points): 7 to 13 s each on 16 vCPUs.", "r²SCAN+SOC single point with band energies, 6 runs (4 atoms, 324 k-points): from 6 s (bands at 153 k-points) to 16 s (bands at 71 k-points) on 16 vCPUs, summing to 68 s.", "r²SCAN+SOC single point with band energies, 2 runs (4 atoms, 324 k-points): 18 s (bands at 18 k-points) and 24 s (bands at 42 k-points) on 4 vCPUs (Intel Xeon).", "Gaussian-process model of a hybrid's correction to the bands, 3 runs: 1 s each on 4 vCPUs (AMD EPYC), summing to 3 s.", "HSE06+SOC single point with band energies, 2 runs (4 atoms, 120 k-points, light settings): 25 s (bands at 28 k-points) and 40 s (bands at 20 k-points) on 16 vCPUs (Intel Xeon).", "BoltzTraP2, band interpolation and Boltzmann transport (4 atoms, 2 bands, 717 irreducible k-points): 12 s on 4 vCPUs (AMD EPYC).", "BoltzTraP2, band interpolation and search for valleys (4 atoms, 2 bands, 717 irreducible k-points): 11 s on 4 vCPUs (AMD EPYC).", "Together these used 48 vCPU-minutes."]}}